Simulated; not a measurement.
{"formula": "Ga2O3", "space_group": "R-3c", "property": "relaxed structure and formation energy", "method": {"name": "r²SCAN", "program": "dft", "known_error": "On oxides and halides in our tests, it missed measured formation enthalpies by 0.07 eV per atom and volumes by 1% on average. Its competing phases and elements may have used one too. Put on one zero, their energies agreed within 0.13 meV per atom in nine of ten, but about one magnetic run in fifty ended in another state."}, "notes": ["A learned potential took the relaxation's first steps, and DFT finished it. No distortion of lower symmetry was looked for, except any that an order of spins or orbitals brings, so the crystal may be unstable against one.", "The hull is built from a list of measured and predicted phases of these elements, in the same method. Most of those were relaxed by a learned potential and then loosely by DFT, which in a few left the potential's cell as it was.", "The measured crystal that matches it was made under high pressure, and may be only metastable at normal pressure.", "The formation energy is relative to α-Ga and O₂ molecules.", "A real form can lie above another if it is made at high pressure or temperature. DFT can also misrank two forms, as r²SCAN puts rutile above anatase, and hcp Co above bcc.", "The gap in r²SCAN is typically 20 to 30% too narrow, by our tests."], "values": {"formation_energy_eV_per_atom": -2.069, "energy_above_hull_meV_per_atom": 18, "cohesive_energy_eV_per_atom": 4.91, "band_gap_eV": 3.55, "gap_is_direct": false, "least_direct_gap_eV": 3.81, "density_g_per_cm3": 6.46, "volume_Å3_per_atom": 9.64, "magnetic_order": "none", "dimensions_of_bonding": 3, "is_polar": false, "nearest_neighbours_Å": {"Ga–O": 1.93}, "neighbours": {"Ga": "6 O (3 at 1.93 and 3 at 2.07 Å) [GaO₆ octahedron, angles 78 to 103°]", "O": "4 Ga (2 at 1.93 and 2 at 2.07 Å)"}, "shortest_distances_of_other_pairs_Å": {"Ga–Ga": 2.83}, "lowest_mixture_of_other_formulas": [{"formula": "Ga3O5", "space_group": "Pnma", "share_of_atoms": 0.8, "formation_energy_eV_per_atom": -1.747, "structure_is_from": "the Materials Project"}, {"formula": "GaO", "space_group": "Pbca", "share_of_atoms": 0.2, "formation_energy_eV_per_atom": -1.769, "structure_is_from": "our own calculations"}], "energy_above_that_mixture_meV_per_atom": -318}, "measured": ["Measured at an unlisted temperature: a = 4.983 Å and c = 13.433 Å (Marezio and Remeika, Journal of Chemical Physics 46, 1862, 1967; COD 1538347). That crystal was made under high pressure. The relaxed volume is 0.1% larger. In the measured cell, the relaxed fractional coordinates put every atom within 0.01 Å of its measured place.", "The measured band gap is 5.41 ± 0.15 eV, at an unstated temperature, by photoelectron energy loss, on a film, taken here to be of the form with space group R-3c (Bhuiyan et al., 2021).", "The measured least direct gap is 5.46 eV, for light polarised in the basal plane, at room temperature, by spectroscopic ellipsometry, on a film (Hilfiker et al., arXiv:2101.06595, 2021).", "The measured optical gap is about 5.4 eV, from a Tauc plot, at room temperature, by optical transmission, on a film, taken here to be of the form with space group R-3c (Jinno et al., arXiv:2007.03415, 2020).", "The measured binding energy of the exciton is 0.11 eV, from a fit to a strongly broadened absorption onset, by optical absorption and ellipsometry (Segura et al., 2017).", "The measured electron mass is 0.316 mₑ, along c, from the infrared dielectric function, on a film (quoted by Hilfiker et al., arXiv:2101.06595, 2021).", "The measured electron mass is 0.316 mₑ, along c, the longitudinal mass, from the infrared dielectric function, on a film (quoted by Hilfiker et al., arXiv:2101.06595, 2021).", "The measured electron mass is 0.297 mₑ, in the basal plane, from the infrared dielectric function, on a film (quoted by Hilfiker et al., arXiv:2101.06595, 2021).", "The measured electron mass is 0.297 mₑ, in the basal plane, the transverse mass, from the infrared dielectric function, on a film (quoted by Hilfiker et al., arXiv:2101.06595, 2021).", "The measured static permittivity is 18.01, along c, at room temperature, by infrared ellipsometry, on a film (Stokey et al., arXiv:2108.12058, 2021).", "The measured static permittivity is 12.14, in the basal plane, at room temperature, by infrared ellipsometry, on a film (Stokey et al., arXiv:2108.12058, 2021).", "The measured electronic permittivity is 3.76, along c, at room temperature, by spectroscopic ellipsometry, on a film (Hilfiker et al., arXiv:2101.06595, 2021).", "The measured electronic permittivity is 3.86, in the basal plane, at room temperature, by spectroscopic ellipsometry, on a film (Hilfiker et al., arXiv:2101.06595, 2021).", "The measured refractive index is 1.938, for light polarised along c, in the long-wavelength limit, at room temperature, by spectroscopic ellipsometry, on a film (Hilfiker et al., Applied Physics Letters, 2021).", "The measured refractive index is 1.965, for light polarised in the basal plane, in the long-wavelength limit, at room temperature, by spectroscopic ellipsometry, on a film (Hilfiker et al., Applied Physics Letters, 2021).", "The measured electron mobility is 203 cm²/(V s), in the basal plane, at room temperature, by the Hall effect, on a Si-doped film (Oshima et al., Science and Technology of Advanced Materials, 2026).", "A measured gap includes the effects of vibrations and of spin–orbit coupling, which usually narrow it, and an optical one is lower again by the exciton's binding. Where the gap is indirect, a value that isn't said to be direct or indirect may be the lowest direct gap.", "Measured: band gap 5.1 eV (α, corundum).", "Measured on Ga2O3 (β, monoclinic, C2/m): cohesive energy 4.9031 eV per atom (0 K).", "Measured on Ga2O3 (C2/m): cohesive energy 4.94 eV per atom (heats of formation).", "Measured: density 6.44 g/cm³ (alpha).", "Measured: density 6.46 g/cm³ (α).", "Measured: density 6.44 g/cm³ (corundum, calculated from unit cell).", "Measured on Ga2O3 (β, C2/m): formation enthalpy -260.3 kcal/mol (298 K).", "Measured on Ga2O3 (C2/m): formation enthalpy -1089 kJ/mol (298.15 K).", "Measured: smallest direct gap 5.3 eV (α (corundum)).", "Measured: smallest direct gap 5.32 eV (corundum).", "Measured on Ga2O3 (C2/m): volume 10.44 Å³/atom (273 K, diffraction)."], "structure": {"cell": {"a": 4.985, "c": 13.441}, "sites": [["Ga", "12c", 0, 0, 0.1446], ["O", "18e", 0.3036, 0, 0.25]], "relaxed_in": "r²SCAN", "before_relaxation": {"source": "a measured one from the Crystallography Open Database", "space_group": "R-3c", "cell": {"a": 4.983, "c": 13.433}, "sites": [["Ga", "12c", 0, 0, 0.1446], ["O", "18e", 0.3049, 0, 0.25]]}}, "notes_on_the_results": {"notes": ["Through its 6 O, Ga shares a face with 1 Ga, edges with 3 Ga, and corners with 9 Ga (Ga–O–Ga 119 to 132°).", "The crystal lies 18 meV per atom above another structure of this formula, a measured one (COD 2004987) in space group C2/m. That structure has a formation energy of −2.087 eV per atom and 10.5 Å³ per atom, and is listed with 10 atoms in its primitive cell. On its own mesh of k-points, that structure's gap is 3.0 eV in r²SCAN.", "The relaxed crystal is itself among the listed phases, one from the Materials Project, and the Materials Project or the COD lists a sample in its space group.", "No moments survive from a start with parallel spins.", "The band gap is indirect, from a point near k = (0.17, 0.17, 0) to Γ. The least direct gap lies at Γ. Here k is in the reciprocal axes of the conventional cell."]}, "run_times": {"relaxation_and_ground_state": ["r²SCAN single point, 2 runs (10 atoms): 5 s (98 k-points, spin-polarised) and 6 s (432 k-points) on 4 vCPUs (Intel Xeon 6975P-C).", "r²SCAN relaxation (10 atoms, 98 k-points, 5 steps): 6 s on 4 vCPUs (Intel Xeon 6975P-C).", "r²SCAN single point with band energies, 2 runs (10 atoms, 98 k-points): 4 s (bands at 24 k-points) and 6 s (bands at 91 k-points) on 4 vCPUs (AMD EPYC 9R45).", "Together these used 1.8 vCPU-minutes."]}}